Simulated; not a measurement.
{"formula": "BaNiRhGe2", "space_group": "I-4m2", "property": "electric field gradients and quadrupole couplings", "method": {"name": "r²SCAN", "program": "our DFT code", "known_error": "In our tests on 74 crystals, none a known magnet or with a U, 83 quadrupole couplings lay typically 10% from the measured ones, but small ones can be far off, and in four salts with nearly degenerate d orbitals Fe's Mössbauer splittings were mostly 1.6 to 3 times too large."}, "notes": ["The gradients are for atoms at rest. Vzz is the tensor's principal value of largest size. A coupling is the size of eQVzz/h, for the isotope's tabulated quadrupole moment Q (Stone, IAEA, INDC(NDS)-0833, 2021).", "The gradient at Ni is less sure than the known error says. In our repeats of gradients over 0.3 × 10²¹ V/m² that passed our other checks, our DFT code's and VASP's sizes differed by over a quarter at 17 of 48 sites of Ni and 12 of 44 of Ir, against 4% of all others.", "The gradients are those of the magnetic state, whose order, uneven filling of the orbitals or slight distortion can give a site a gradient or an asymmetry that the structure's symmetry forbids. Where it makes a site's atoms differ, the largest is given. An NQR line leaves out the hyperfine field of that order, which would split it."], "caution": "Some of these results are doubtful; see the notes after them.", "values": {"sites": {"Ba": {"Vzz_1e21_V_per_m2": -10.3, "asymmetry": 0.0, "Vzz_axis": "along c", "isotope": "137Ba", "quadrupole_coupling_size_MHz": 58.6, "highest_NQR_line_MHz": 29.3}, "Ni": {"Vzz_1e21_V_per_m2": -0.13, "asymmetry": 0.0, "isotope": "61Ni", "quadrupole_coupling_size_MHz": 0.517, "highest_NQR_line_MHz": 0.259}, "Rh": {"Vzz_1e21_V_per_m2": -0.79, "asymmetry": 0.0}, "Ge": {"Vzz_1e21_V_per_m2": -2.54, "asymmetry": 0.21, "isotope": "73Ge", "quadrupole_coupling_size_MHz": 12.0, "highest_NQR_line_MHz": 2.0}}}, "structure": {"cell": {"a": 4.029, "c": 12.899}, "sites": [["Ba", "2a", 0, 0, 0], ["Ni", "2c", 0, 0.5, 0.25], ["Rh", "2d", 0, 0.5, 0.75], ["Ge", "4e", 0, 0, 0.35]], "relaxed_in": "r²SCAN", "starting_structure": "a calculated one from the Alexandria database"}, "ground_state": {"method": "r²SCAN", "program": "our DFT code", "energy_above_hull_meV_per_atom": 60, "magnetic_order": "ferromagnetic", "kind_of_order_is_decided_in_this_method": false}, "notes_on_the_results": {"notes": ["At Ni, Rh and Ge, a coarser mesh of k-points may change the gradient by up to a quarter, or by 0.04 × 10²¹ V/m² where it is small.", "The remaining notes are on the crystal's structure and ground state.", "The magnetic order is undecided, since the lowest states are too close to rank with confidence. DFT often gives a metal weak moments that the real one lacks, so this one's may not be real."]}, "run_times": {"this_property": ["Our DFT code, r²SCAN single point with electric field gradients (5 atoms, 4,000 k-points, spin-polarised): 1.7 min on 16 vCPUs (AMD EPYC).", "Our DFT code, r²SCAN single point with electric field gradients (5 atoms, 1,944 k-points, spin-polarised): 3.2 min on 4 vCPUs (AMD EPYC).", "Together these used 40 vCPU-minutes."]}}